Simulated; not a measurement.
{"formula": "LiBa4CuO4(CO3)2", "space_group": "I-42m", "property": "second-order optical susceptibility", "method": {"name": "r²SCAN perturbation theory to third order, for the electrons at low frequency with the ions held", "program": "The DFT code, with our own scripts for the figures over directions", "known_error": "In our tests on CdTe, ZnGeP₂, GaAs and ZnO, whose gaps in r²SCAN are under 1.5 eV, the largest entries were 1.2, 1.2, 1.35 and 3.2 times those measured with infrared light (ZnO's by Zu et al., arXiv:2304.14532), and a smaller entry was far rougher."}, "notes": ["The response has local fields but no excitons, and keeps r²SCAN's own gap, which is about 1.4 eV on its k-mesh, though a mesh can miss the band edges.", "d is half of χ⁽²⁾, in Voigt's notation with x, y and z along a, b and c. Symmetry, and Kleinman's at low frequency, gives the entries that aren't listed, and all change sign in the inverted crystal.", "A powder's d is Kurtz and Perry's root mean square over orientations, which ignores phase matching. The largest d is a size, without its sign.", "Miller's ratio is the powder's d over the cube of the mean linear susceptibility.", "Copper's filled 3d levels lie too high in r²SCAN, which often makes the gap far too narrow, so the electrons' response may be several times too large.", "The remaining notes are on the crystal's structure and ground state.", "In our tests on oxides and fluorides of Cu or Ag that is beyond divalent, the gap in r²SCAN was typically 45 to 65% narrower than HSE06's, which may itself be too wide."], "values": {"powder_d_pm_per_V": 2.33, "largest_d_with_pump_and_harmonic_polarised_alike_pm_per_V": 3.18, "light_polarised_for_that_d": "at θ = 55° from z and φ = 45° from x", "d_pm_per_V": {"d14": 2.75}, "refractive_indices_for_light_polarised": {"across c": 1.943, "along c": 1.844}, "miller_ratio_pm_per_V": 0.125}, "structure": {"cell": {"a": 5.761, "c": 15.256}, "sites": [["Li", "2a", 0, 0, 0], ["Ba", "8h", 0, 0.5, 0.1178], ["Cu", "2b", 0, 0, 0.5], ["C", "4e", 0, 0, 0.2262], ["O", "4e", 0, 0, 0.1409], ["O", "8i", 0.1381, 0.1381, 0.2666], ["O", "8i", 0.2269, 0.2269, 0.5015]], "relaxed_in": "r²SCAN", "starting_structure": "a calculated one from the Materials Project"}, "ground_state": {"method": "r²SCAN", "program": "dft", "energy_above_hull_meV_per_atom": 0, "magnetic_order": "none"}, "run_times": {"this_property": ["r²SCAN DFPT Raman tensors and χ⁽²⁾ with their ground state (18 atoms, 4×4×4 k-mesh, further k-points of its own for the field's response): 58 s on 16 vCPUs (AMD EPYC)."]}}